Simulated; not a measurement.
{"formula": "CaLaTe2", "space_group": "P4/mmm", "property": "relaxed structure and formation energy", "method": {"name": "r²SCAN+rVV10", "program": "dft"}, "notes": ["A learned potential took the relaxation's first steps, and DFT finished it. No distortion of lower symmetry was looked for, except any that an order of spins or orbitals brings, so the crystal may be unstable against one.", "The values with spin–orbit coupling rest on a further run, with no atom moved. All the others leave it out.", "The hull is built from a list of measured and predicted phases of these elements, in the same method. Most of those were relaxed by a learned potential and then loosely by DFT, which in a few left the potential's cell as it was.", "The states at the Fermi level are averaged over about 0.1 eV.", "A label such as Te1 counts that element's sites, in the structure's order.", "The formation energy is relative to fcc Ca, double hcp La and trigonal Te.", "Our list of phases has no other structure of this formula, so none was compared."], "values": {"formation_energy_eV_per_atom": -1.848, "energy_above_hull_meV_per_atom": 36, "cohesive_energy_eV_per_atom": 4.71, "band_gap_eV": 0.0, "states_at_fermi_level_per_eV_per_atom": 0.37, "unenhanced_sommerfeld_coefficient_mJ_per_K2_per_mol_of_atoms": 0.87, "density_g_per_cm3": 5.47, "volume_Å3_per_atom": 32.94, "magnetic_order": "none", "formation_energy_with_spin_orbit_eV_per_atom": -1.841, "band_gap_with_spin_orbit_eV": 0.0, "states_at_fermi_level_with_spin_orbit_per_eV_per_atom": 0.37, "dimensions_of_bonding": 3, "is_polar": false, "nearest_neighbours_Å": {"Ca–Te": 3.2, "La–Te": 3.2}, "neighbours": {"Ca": "6 Te (4 at 3.20 and 2 at 3.21 Å) [CaTe₆ octahedron]", "La": "6 Te (4 at 3.20 and 2 at 3.21 Å) [LaTe₆ octahedron]", "Te1": "4 La at 3.20 Å and 2 Ca at 3.21 Å", "Te2": "4 Ca at 3.20 Å and 2 La at 3.21 Å"}, "lowest_mixture_of_other_formulas": [{"formula": "CaTe", "space_group": "Fm-3m", "share_of_atoms": 0.5, "formation_energy_eV_per_atom": -1.927, "structure_is_from": "the Materials Project"}, {"formula": "LaTe", "space_group": "Fm-3m", "share_of_atoms": 0.5, "formation_energy_eV_per_atom": -1.842, "structure_is_from": "the Materials Project"}], "energy_above_that_mixture_meV_per_atom": 36}, "structure": {"cell": {"a": 4.528, "c": 6.426}, "sites": [["Ca", "1a", 0, 0, 0], ["La", "1d", 0.5, 0.5, 0.5], ["Te", "1b", 0, 0, 0.5], ["Te", "1c", 0.5, 0.5, 0]], "relaxed_in": "r²SCAN+rVV10", "before_relaxation": {"source": "a calculated one from the Alexandria database", "space_group": "P4/mmm", "cell": {"a": 4.55, "c": 6.458}, "sites": [["Ca", "1a", 0, 0, 0], ["La", "1d", 0.5, 0.5, 0.5], ["Te", "1b", 0, 0, 0.5], ["Te", "1c", 0.5, 0.5, 0]]}}, "notes_on_the_results": {"notes": ["Through its 6 Te, Ca shares edges with 4 Ca and 8 La, and corners with 6 Ca (Ca–Te–Ca 180°). Through its 6 Te, La shares edges with 8 Ca and 4 La, and corners with 6 La (La–Te–La 180°).", "No lower state came from starting with parallel or opposed spins."], "on_the_method": {"known_error": "On compounds with a large volume per atom in our tests, it missed measured formation enthalpies by 0.06 eV per atom and volumes by 1.7% on average. Its competing phases and elements may have used any of our builds. Put on one zero, their energies agreed within 0.13 meV per atom in nine of ten, but about one magnetic run in fifty ended in another state."}}, "run_times": {"relaxation_and_ground_state": ["The learned potential PET-MAD, first guess at the structure, which DFT may not use (4 atoms): 12 s on 4 vCPUs (AMD EPYC).", "r²SCAN+rVV10 single point, 9 runs: from 7 s (4 atoms, 256 k-points, light settings) to 17 s (8 atoms, 128 k-points, spin-polarised, light settings) on 4 vCPUs (AMD EPYC), summing to 93 s.", "r²SCAN+rVV10 relaxation (4 atoms, 256 k-points, 4 steps): 10 s on 4 vCPUs (AMD EPYC).", "r²SCAN+rVV10 relaxation (4 atoms, 1,694 k-points, 4 steps): 17 s on 16 vCPUs (AMD EPYC).", "r²SCAN+rVV10 single point with band energies (4 atoms, 360 k-points, bands at 160 k-points): 10 s on 4 vCPUs (AMD EPYC).", "r²SCAN+rVV10 single point with density of states (4 atoms, 1,521 k-points): 9 s on 16 vCPUs (AMD EPYC).", "r²SCAN+rVV10+SOC single point with density of states (4 atoms, 1,521 k-points): 17 s on 16 vCPUs (AMD EPYC).", "Together these used 20 vCPU-minutes."]}}